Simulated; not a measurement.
{"formula": "Zr4Ag3Au", "space_group": "P4mm", "property": "Mössbauer parameters", "of": {"nucleus": "197Au"}, "method": {"name": "r²SCAN", "program": "dft", "known_error": "Those of linear gold(I) were 11 to 38% too small, and those of square-planar gold(III) up to 1.9 mm/s off, most of all where the measured one is near zero."}, "notes": ["Spin–orbit coupling is left out, which can move the gradients at and beside Au. In our tests it moved some heavy elements' by next to nothing, and Bi's in Bi₂Se₃ by over half.", "The line was fitted to shifts from −1.47 to +2.45 mm/s, so one outside that range may be further off."], "values": {"sites": {"Au": {"isomer_shift_mm_per_s": null, "quadrupole_splitting_mm_per_s": -1.59, "Vzz_1e21_V_per_m2": -15.0, "asymmetry": 0, "Vzz_axis": "along c (towards a neighbouring Zr)"}}}, "structure": {"cell": {"a": 4.938, "c": 6.548}, "sites": [["Zr", "1a", 0, 0, 0], ["Zr", "1b", 0.5, 0.5, 0.0078], ["Zr", "2c", 0.5, 0, 0.7118], ["Ag", "1a", 0, 0, 0.4701], ["Ag", "2c", 0.5, 0, 0.2447], ["Au", "1b", 0.5, 0.5, 0.4825]], "relaxed_in": "r²SCAN", "starting_structure": "a calculated one from the Open Quantum Materials Database"}, "ground_state": {"method": "r²SCAN", "program": "dft", "energy_above_hull_meV_per_atom": 0, "magnetic_order": "none"}, "notes_on_the_results": {"notes": ["The parameters are for atoms at rest. Velocities are for the γ ray of 77.3 keV. The splitting has the sign of eQVzz, for the ground level's tabulated quadrupole moment Q of +547 mb (Stone, IAEA, INDC(NDS)-0833, 2021).", "At Au the isomer shift comes out as +4.99 mm/s.", "By Löwdin's projections in the DFT code, Au's d orbitals hold 9.58 electrons, and dxy + dx²−y² − (dxz + dyz)/2 − dz² is +0.02, with z along the axis of Vzz. These counts move charge from anions to cations, so they compare only between sites with like neighbours, and to about 0.03 electron. A positive imbalance makes Vzz more positive, but uneven p orbitals, which aren't counted, often outweigh it.", "The isomer shift is against a source in Pt, from the density at the nucleus by a straight line that is fitted to the measured shifts of 12 sites. It misses those by nearly a fifth of their range, so the shift isn't given as a value."]}, "run_times": {"this_property": ["r²SCAN single point with electric field gradients (8 atoms, 2,592 k-points): 2.5 min on 4 vCPUs (Intel Xeon).", "r²SCAN single point with electric field gradients on a coarser k-mesh as a check (8 atoms, 1,134 k-points): 58 s on 4 vCPUs (Intel Xeon).", "r²SCAN single point (8 atoms, 588 k-points): 34 s on 4 vCPUs (AMD EPYC).", "Together these used 16 vCPU-minutes."]}}